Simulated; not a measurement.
{"material": "amorphous SiO₂/largely crystalline HfO₂ with an oxide layer of Eu, at 3.6×10¹⁴ cations/cm²", "family": "thinner and thicker dipole layers between amorphous silica and largely crystalline hafnia", "design": {"dopant": "Eu", "codopant": null, "share": 50, "cations": 4}, "added_cations_1e14_per_cm2": {"Eu": 3.63}, "method": "Learned potentials made this structure. NEP89 quenched the two films, and PET-MAD relaxed them, and then, with every mass set to 25 u, melted the middle of the stack at 5000 K, held it at 3200 K for 4.5 ps, cooled it to 1400 K in 9 ps and then to 100 K, and relaxed it. r²SCAN in VASP at 420 eV (PAW, Γ point, dipole correction) then relaxed it for up to 12 steps, towards 0.12 eV/Å. Atoms tagged 0 stayed where the potentials put them, and those tagged 2 moved as one body. A threshold shift is the vacuum step of a blank, which is the same stack with a layer of HfO₂, less this stack's. The learned potential is poor for open 4f shells, so it melted Y in place of Eu, and only the DFT relaxation tells the two apart. There Eu is trivalent, with its 4f electrons held in the core, so their levels are left out of the gap. Our DFT code has no PAW file of Eu, Gd or Yb with 4f in the core, so VASP calculated these cells. The undoped ones are our DFT code's. The blank's layer has as many cations as this one. What HSE06 adds to the blank is taken from a blank with eight. No cell was tested for whether bonds still join the silica to the hafnia.", "check_against_measurements": "At this dose the method failed its check. With La, Al and Y, mean shifts from the blank were 0.165 V off, where predicting no shift gives 0.166, though the three came out in the measured order. From the stack with no layer, which wasn't the check's zero, they were 0.05 V off. The measured values were interpolated or scaled from other doses, and the other elements and quantities are unchecked at this one. No measured shift was compared for Eu.", "limits": "There is no silicon channel, gate metal or fixed charge, and the layer was put at the interface by hand. The potentials have no explicit long-range electrostatics. PET-MAD's energies favour large dipoles more than r²SCAN's do, so it probably exaggerates differences between layers. The slab's free faces can set its gap. The melt's height is fixed by an assumed volume for each oxide, which the added thickness mostly repeats.", "note": "This is one small glass. Its step scatters from glass to glass by 0.6 to 1.2 V, depending on the layer, so only the mean of many is a prediction. A state's shares are of its weight inside VASP's PAW spheres, and another division would give other shares.", "zero_of_the_shifts": "The blank only adds HfO₂ to HfO₂, which should shift nothing, yet its vacuum step lies 0.21 ± 0.05 V from that of the stack with no layer, for an unknown cause. So the zero of these shifts is unsure by about that much, and those from the blank were mostly more negative than the measured ones.", "threshold_shift_of_all_cells_V": {"mean": -0.26, "standard_error": 0.078, "cells": 127, "mean_from_the_stack_with_no_layer": -0.049}, "r2SCAN": {"vacuum_step_hafnia_less_silica_eV": -1.247, "slab_gap_eV": 4.083, "highest_filled_state_shares": {"O": 0.9, "Si": 0.01, "Hf": 0.02, "Eu": 0.07}, "lowest_empty_state_shares": {"O": 0.13, "Si": 0.0, "Hf": 0.87, "Eu": 0.0}, "threshold_shift_V": -0.42, "largest_force_left_eV_per_angstrom": 0.113, "dopants": {"Eu": {"effective_coordination_number": 5.24, "oxygen_bond_angstrom": 2.299, "share_of_its_oxygens_on_Si": 0.45, "share_of_its_oxygens_on_Hf": 0.7}}, "Si_O_Si_bridges": 42, "oxygens_on_one_Si": 11, "O_O_bonds": 0}, "structure_from_the_learned_potentials": {"cell_angstrom": [10.5, 10.5, 28.0], "elements": "O O O Si O O Si O O Si Si Si O O Si Si O Si O Si O Si Si Si O O Si O Si O O O Si Si O O Si O O Si O O Si O O O O O O O O O O Si O Si Si O O Si O O O O O O O O Si O O O O O O O Hf Hf Hf Hf Hf Hf O Hf O Hf O O O O Hf O Hf O O O Hf O O Hf O O O O O O Hf Hf O O O O Hf Hf O O O O O O O O O O Hf O O O O O Hf Hf Hf Hf O Hf O Hf O O O O O Hf Eu O O O O O O Eu Eu Eu", "tags": "1001000010000011101111011111001000101000010000101111001100011000011101012112222121111112122211222211221111112121212121112122212122112222121212211111111111", "positions_angstrom": [[0.318, 7.918, 15.43], [1.394, 6.51, 7.491], [8.62, 4.161, 5.234], [0.543, 6.305, 11.03], [8.257, 10.079, 8.773], [5.277, 7.773, 5.706], [3.845, 8.242, 6.273], [9.301, 0.424, 6.672], [5.285, 8.313, 10.21], [4.896, 7.31, 8.984], [1.675, 0.043, 8.859], [8.517, 4.153, 8.362], [9.757, 8.275, 7.405], [2.667, 0.768, 7.822], [8.41, 10.12, 10.353], [7.032, 2.13, 11.049], [5.788, 2.451, 12.044], [6.628, 7.547, 6.559], [4.413, 5.92, 9.655], [2.594, 0.146, 11.933], [4.085, 2.19, 10.006], [5.719, 9.404, 14.302], [4.367, 3.67, 6.276], [4.78, 8.326, 11.77], [9.452, 9.402, 11.204], [10.278, 4.856, 11.215], [8.709, 4.492, 11.303], [0.354, 7.18, 12.331], [2.022, 5.938, 6.109], [6.277, 7.185, 8.126], [6.402, 8.511, 15.447], [3.202, 4.806, 6.142], [3.911, 0.792, 6.812], [8.727, 9.536, 7.323], [6.562, 2.53, 9.548], [3.847, 7.892, 7.877], [0.724, 6.35, 15.555], [3.892, 2.138, 5.854], [4.679, 3.568, 7.866], [0.535, 7.675, 8.212], [0.061, 2.708, 6.402], [8.405, 2.856, 11.466], [7.195, 4.681, 5.904], [7.486, 8.92, 6.492], [1.434, 8.998, 8.455], [0.747, 5.16, 5.392], [4.148, 9.693, 14.628], [3.81, 9.864, 6.031], [0.06, 7.054, 9.637], [7.305, 0.522, 11.04], [5.941, 8.714, 12.83], [3.349, 1.572, 12.408], [7.202, 4.192, 7.442], [10.064, 4.243, 6.053], [7.977, 5.114, 12.581], [3.629, 5.69, 11.083], [5.148, 2.332, 8.794], [7.341, 6.294, 5.843], [0.371, 0.977, 8.658], [4.225, 2.646, 11.557], [2.058, 0.251, 10.401], [2.702, 7.331, 5.519], [9.688, 4.899, 7.505], [8.979, 2.593, 8.478], [5.714, 4.137, 5.426], [2.089, 5.895, 10.765], [3.87, 4.208, 11.693], [8.175, 4.828, 9.785], [9.943, 1.676, 7.527], [4.205, 6.835, 12.09], [5.21, 1.019, 7.808], [3.687, 9.474, 11.844], [9.961, 0.815, 22.766], [2.96, 0.463, 18.921], [8.126, 0.052, 17.058], [1.212, 3.208, 20.75], [2.964, 4.626, 21.232], [1.211, 1.963, 22.338], [8.217, 7.208, 22.341], [8.224, 6.331, 18.631], [6.464, 4.627, 21.231], [8.388, 1.046, 18.847], [0.623, 10.402, 16.795], [8.085, 1.098, 15.321], [2.285, 6.009, 15.291], [1.504, 1.359, 17.739], [6.416, 4.98, 19.104], [8.223, 8.457, 20.759], [9.93, 2.178, 18.184], [1.213, 5.736, 20.951], [9.964, 9.872, 21.244], [1.215, 8.457, 20.758], [3.116, 4.458, 16.294], [1.555, 8.193, 17.913], [9.967, 8.504, 22.721], [2.963, 8.506, 22.714], [8.213, 1.961, 22.336], [2.961, 3.258, 22.706], [2.756, 1.011, 16.268], [4.795, 6.453, 18.734], [9.962, 3.257, 22.712], [4.712, 0.487, 20.947], [9.796, 10.09, 19.129], [4.491, 8.089, 17.62], [9.107, 10.499, 14.235], [8.313, 7.839, 17.185], [4.889, 1.132, 18.66], [10.088, 8.852, 17.493], [4.715, 5.74, 20.943], [10.148, 5.238, 15.058], [6.46, 3.257, 22.702], [2.95, 5.582, 19.079], [2.961, 9.874, 21.24], [6.471, 8.923, 17.41], [2.968, 6.063, 22.76], [6.767, 2.24, 18.491], [8.215, 0.484, 20.952], [9.92, 4.878, 19.083], [9.21, 2.813, 15.578], [0.618, 5.844, 17.155], [2.962, 0.817, 22.762], [6.559, 7.455, 18.891], [1.21, 0.485, 20.953], [4.71, 3.214, 20.748], [6.462, 9.875, 21.24], [6.512, 10.259, 19.156], [6.464, 6.064, 22.759], [9.848, 7.444, 19.077], [8.218, 3.208, 20.75], [8.215, 5.737, 20.948], [10.06, 3.953, 17.137], [6.221, 3.795, 17.353], [4.711, 1.963, 22.332], [4.716, 7.21, 22.338], [9.963, 6.062, 22.764], [9.964, 4.623, 21.236], [8.083, 4.93, 17.029], [1.214, 7.209, 22.342], [6.603, 2.965, 15.53], [6.466, 8.506, 22.712], [4.419, 2.788, 17.517], [4.714, 8.462, 20.756], [6.46, 0.817, 22.76], [1.126, 6.579, 18.965], [10.376, 9.037, 13.278], [4.859, 5.354, 17.009], [5.158, 0.106, 17.013], [1.487, 10.326, 13.001], [3.733, 3.53, 14.824], [6.358, 0.437, 14.374], [1.528, 3.341, 17.06], [8.15, 4.551, 14.621], [2.974, 9.316, 16.468], [4.507, 1.561, 15.131]]}, "structure_after_r2SCAN": {"cell_angstrom": [10.5, 10.5, 28.0], "elements": "O O O Si O O Si O O Si Si Si O O Si Si O Si O Si O Si Si Si O O Si O Si O O O Si Si O O Si O O Si O O Si O O O O O O O O O O Si O Si Si O O Si O O O O O O O O Si O O O O O O O Hf Hf Hf Hf Hf Hf O Hf O Hf O O O O Hf O Hf O O O Hf O O Hf O O O O O O Hf Hf O O O O Hf Hf O O O O O O O O O O Hf O O O O O Hf Hf Hf Hf O Hf O Hf O O O O O Hf Eu O O O O O O Eu Eu Eu", "tags": "1001000010000011101111011111001000101000010000101111001100011000011101012112222121111112122211222211221111112121212121112122212122112222121212211111111111", "positions_angstrom": [[0.095, 7.976, 15.382], [1.394, 6.51, 7.491], [8.62, 4.161, 5.234], [0.537, 6.341, 11.042], [8.257, 10.079, 8.773], [5.277, 7.773, 5.706], [3.845, 8.242, 6.273], [9.301, 0.424, 6.672], [5.252, 8.324, 10.203], [4.896, 7.31, 8.984], [1.675, 0.043, 8.859], [8.517, 4.153, 8.362], [9.757, 8.275, 7.405], [2.667, 0.768, 7.822], [8.375, 10.127, 10.348], [7.024, 2.204, 11.064], [5.76, 2.475, 12.047], [6.628, 7.547, 6.559], [4.399, 5.92, 9.64], [2.549, 0.136, 11.933], [4.083, 2.148, 9.996], [5.59, 9.455, 14.236], [4.367, 3.67, 6.276], [4.715, 8.308, 11.748], [9.376, 9.324, 11.167], [10.222, 4.926, 11.237], [8.643, 4.628, 11.279], [0.405, 7.233, 12.338], [2.022, 5.938, 6.109], [6.277, 7.185, 8.126], [6.262, 8.572, 15.392], [3.202, 4.806, 6.142], [3.911, 0.792, 6.812], [8.727, 9.536, 7.323], [6.55, 2.577, 9.559], [3.847, 7.892, 7.877], [0.501, 6.402, 15.478], [3.892, 2.138, 5.854], [4.679, 3.568, 7.866], [0.535, 7.675, 8.212], [0.061, 2.708, 6.402], [8.336, 3.001, 11.539], [7.195, 4.681, 5.904], [7.486, 8.92, 6.492], [1.434, 8.998, 8.455], [0.747, 5.16, 5.392], [4.012, 9.716, 14.512], [3.81, 9.864, 6.031], [0.058, 7.066, 9.636], [7.358, 0.612, 11.04], [5.872, 8.738, 12.788], [3.36, 1.546, 12.406], [7.202, 4.192, 7.442], [10.064, 4.243, 6.053], [7.836, 5.365, 12.434], [3.601, 5.675, 11.054], [5.148, 2.332, 8.794], [7.341, 6.294, 5.843], [0.371, 0.977, 8.658], [4.203, 2.634, 11.532], [2.03, 0.278, 10.401], [2.702, 7.331, 5.519], [9.688, 4.899, 7.505], [8.979, 2.593, 8.478], [5.714, 4.137, 5.426], [2.061, 5.871, 10.75], [3.838, 4.187, 11.642], [8.156, 4.875, 9.743], [9.943, 1.676, 7.527], [4.18, 6.806, 12.076], [5.21, 1.019, 7.808], [3.577, 9.413, 11.806], [9.752, 0.827, 22.622], [2.757, 0.559, 18.766], [7.91, 0.131, 16.943], [1.003, 3.22, 20.606], [2.755, 4.637, 21.087], [1.003, 1.975, 22.194], [8.008, 7.219, 22.197], [8.044, 6.39, 18.541], [6.255, 4.638, 21.087], [8.187, 1.089, 18.724], [0.465, 10.417, 16.742], [7.892, 1.197, 15.227], [2.087, 6.103, 15.364], [1.309, 1.449, 17.591], [6.21, 5.012, 18.993], [8.014, 8.469, 20.615], [9.716, 2.211, 18.029], [1.004, 5.748, 20.807], [9.756, 9.884, 21.1], [1.006, 8.469, 20.614], [2.952, 4.509, 16.241], [1.366, 8.171, 17.82], [9.759, 8.516, 22.576], [2.754, 8.518, 22.57], [8.004, 1.972, 22.192], [2.752, 3.27, 22.562], [2.529, 1.124, 16.122], [4.612, 6.496, 18.617], [9.753, 3.268, 22.567], [4.503, 0.499, 20.803], [9.573, 10.129, 19.017], [4.326, 8.143, 17.534], [8.952, 10.69, 14.103], [8.136, 7.919, 17.144], [4.695, 1.205, 18.536], [9.934, 8.866, 17.434], [4.506, 5.752, 20.799], [9.966, 5.294, 14.9], [6.252, 3.269, 22.558], [2.756, 5.595, 18.914], [2.752, 9.886, 21.096], [6.28, 8.98, 17.34], [2.759, 6.075, 22.615], [6.567, 2.283, 18.362], [8.006, 0.496, 20.808], [9.707, 4.893, 18.983], [8.996, 2.906, 15.464], [0.241, 5.925, 17.059], [2.754, 0.829, 22.618], [6.364, 7.48, 18.783], [1.002, 0.497, 20.809], [4.501, 3.225, 20.604], [6.254, 9.886, 21.096], [6.306, 10.31, 19.037], [6.256, 6.075, 22.614], [9.67, 7.465, 19.014], [8.01, 3.22, 20.606], [8.007, 5.748, 20.803], [9.83, 3.998, 17.007], [6.036, 3.853, 17.25], [4.502, 1.975, 22.188], [4.507, 7.222, 22.194], [9.755, 6.074, 22.62], [9.756, 4.635, 21.092], [7.877, 4.995, 16.937], [1.006, 7.22, 22.198], [6.4, 3.014, 15.433], [6.257, 8.517, 22.567], [4.213, 2.881, 17.422], [4.505, 8.474, 20.611], [6.252, 0.829, 22.616], [0.915, 6.56, 18.84], [10.254, 9.109, 13.289], [4.708, 5.419, 16.893], [4.941, 0.168, 16.912], [1.429, 10.39, 13.006], [3.538, 3.672, 14.712], [6.218, 0.482, 14.27], [1.305, 3.446, 16.952], [7.898, 4.676, 14.493], [2.773, 9.367, 16.367], [4.313, 1.646, 14.956]]}, "run_times": ["melt and quench of 2 cells with the learned potential PET-MAD, 64 runs (154 atoms): 1,886 to 5,614 s each on 4 vCPUs (AMD EPYC, Intel Xeon).", "r²SCAN relaxation in VASP, 127 runs (154 atoms): 874 to 3,984 s each on 16 vCPUs (AMD EPYC, Intel Xeon).", "HSE06 single point in VASP, 4 runs (154 atoms): 1,485 to 1,872 s each on 16 vCPUs (AMD EPYC, Intel Xeon)."]}